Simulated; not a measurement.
{"formula": "RbK2TbV2O8", "space_group": "P-3m1", "property": "Bader charges", "method": {"name": "r²SCAN, with Bader's analysis of the density", "program": "our DFT code", "known_error": "In our tests on ten compounds of lanthanides with 4f in the core, our DFT code's charge on the lanthanide was 0.03 to 0.08 e higher than VASP's, and no other element's differed by more."}, "notes": ["Sites are numbered by element in the order of the structure's list, and are given only where an element's atoms differ by 0.05 e or more.", "A Bader charge is not an oxidation state: in a salt it's usually smaller, and in an alloy it also counts how the atoms share the space.", "Our own script averages the atoms' charges, and gives any maximum of the density on a bond between two like atoms of a non-metal or metalloid to those atoms.", "The remaining notes are on the crystal's structure and ground state.", "Tb is calculated as trivalent, with its 4f electrons held in the core, so their moment and levels are left out. Its PAW file is pslibrary's, regenerated with an added f projector that was set by agreement with VASP.", "Tb's filled 4f level can really lie above the anions' bands, and narrow the gap greatly.", "The gap in r²SCAN is usually too narrow, unless a real 4f level lies inside it."], "structure": {"cell": {"a": 5.954, "c": 7.637}, "sites": [["Rb", "1a", 0, 0, 0], ["K", "2d", "1/3", "2/3", 0.3112], ["Tb", "1b", 0, 0, 0.5], ["V", "2d", "1/3", "2/3", 0.7561], ["O", "2d", "1/3", "2/3", 0.9719], ["O", "6i", 0.176, 0.824, 0.6759]], "relaxed_in": "r²SCAN", "starting_structure": "a measured one from the Crystallography Open Database"}, "values": {"mean_charges_e": {"Rb": 0.89, "K": 0.86, "Tb": 2.24, "V": 2.24, "O": -1.17}, "charges_of_unlike_sites_e": {"O1": -1.03, "O2": -1.21}, "mean_basin_volumes_Å3": {"Rb": 26.5, "K": 19.1, "Tb": 13.9, "V": 7.5, "O": 17.6}}, "ground_state": {"method": "r²SCAN", "program": "our DFT code", "energy_above_hull_meV_per_atom": 0, "magnetic_order_without_4f_moments": "none"}, "run_times": {"this_property": ["Our DFT code, r²SCAN single point with Bader charges (14 atoms, 240 k-points): 14 s on 4 vCPUs (AMD EPYC)."]}}